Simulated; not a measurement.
{"formula": "LiCuThSe3", "space_group": "Cmcm", "property": "band gap", "method": {"name": "HSE06, without phonons or spin–orbit coupling, but for the values that name the coupling", "program": "dft", "known_error": "In our tests on 80 compounds of Cu or Ag, HSE06 missed the measured gap by 0.35 eV on average, and was usually too narrow."}, "notes": ["The change that spin–orbit coupling makes to the gap is from HSE06 made self-consistent with it.", "Coordinates of k are in the reciprocal axes of the conventional cell."], "values": {"band_gap_eV": 2.13, "gap_type": "indirect, but nearly direct", "valence_top_at": "Γ", "conduction_bottom_at": "zone-boundary point k = (0, 1, 0)", "least_direct_gap_eV": 2.16, "least_direct_gap_at": "zone-boundary point k = (0, 1, 0)", "band_gap_with_spin_orbit_eV": 2.08, "gap_type_with_spin_orbit": "indirect", "least_direct_gap_with_spin_orbit_eV": 2.14}, "structure": {"cell": {"a": 4.078, "b": 13.017, "c": 10.896}, "sites": [["Li", "4c", 0, 0.2292, 0.25], ["Cu", "4c", 0, 0.5214, 0.25], ["Th", "4a", 0, 0, 0], ["Se", "4c", 0, 0.9107, 0.25], ["Se", "8f", 0, 0.3571, 0.5811]], "relaxed_in": "r²SCAN", "starting_structure": "a calculated one from the Open Quantum Materials Database"}, "ground_state": {"method": "r²SCAN", "program": "dft", "energy_above_hull_meV_per_atom": 38, "band_gap_eV": 1.68, "band_gap_with_spin_orbit_eV": 1.67, "magnetic_order": "none"}, "notes_on_the_results": {"notes": ["The remaining notes are on the crystal's structure and ground state.", "Another structure of this formula, one from our own calculations in space group Cmcm too but with its atoms arranged differently, lies 35 meV per atom below the crystal."]}, "run_times": {"this_property": ["HSE06 single point, 2 runs (12 atoms): 6 s (12 k-points) and 39 s (48 k-points) on 16 vCPUs.", "HSE06+SOC single point (12 atoms, 12 k-points): 80 s on 16 vCPUs (Intel Xeon).", "Together these used 33 vCPU-minutes."]}}